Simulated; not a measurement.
{"series": "Rh(cod)(Cp)* → Rh(cyclo[CCH2CH2CHCHCH2CH2CH])(Cp)* + H* (cod is 1,5-cyclooctadiene, C8H12) (Cp is cyclopentadienyl, C5H5) on Rh(211)", "what_changes": "the layer that covers the face", "about": "These values are gathered from the members' own records, and the series may have further members that aren't given here. A pair of members is compared in the methods that have both. The methods disagree on it if two put it in opposite orders, each by more than any stated margin, and it's otherwise too close to tell if one is within that margin. Signs are counted likewise. A percentage is null where the mean size is within the margin. Agreement between methods doesn't show that they're right.", "quantities": [{"quantity": "the top above the free molecule, in eV", "methods_and_checks": ["Plane-wave PAW DFT. rev-vdW-DF2 made the structures and vibrations, from starts that learned potentials proposed, and r²SCAN+rVV10, optB88-vdW and RPBE are single points on those structures. optB88-vdW is close kin to rev-vdW-DF2, so their agreement shows little. RPBE has no dispersion, so it binds large fragments too weakly, to the slab and to each other. A star marks what is adsorbed. Energies are electronic, with no zero-point energy unless they say so. PET-MAD ran with D3 dispersion. A covered cell keeps its whole layer, and no barrier to getting through that is counted. Against 15 barriers of small molecules on Ru, Rh, Ir and NiAl, derived from measurements (three are those of functionals that match molecular beams, one of them RPBE), the mean absolute error was 0.41 eV (46% of the mean size) in rev-vdW-DF2, 0.50 (55%) in r²SCAN+rVV10, 0.35 (39%) in optB88-vdW and 0.16 (18%) in RPBE. On average rev-vdW-DF2 put the 7 from the gas 0.56 eV (77%) too low, the 5 splittings on the surface 0.29 eV (31%) too low and the 3 recombinations 0.28 eV (22%) too high. In rev-vdW-DF2, 29 differences between them of over 0.2 eV (0.87 on average) were 58% off, and 86% had the right sign. So rev-vdW-DF2 missed our pass mark (0.2 eV and 25%, with differences under 50% off and 85% right in sign). RPBE met it. Trends between faces are barely tested. No measured case had a halogen, a precursor or a large ligand, or was on Mo or a silicide. That check is of clean faces. Among spectators only two values were checked, water's binding among O on Ru and CO's barrier to burning among O on Rh (with 0.44 of a layer, against the measured 0.5), and the mean absolute error was 0.18 eV (20% of the mean size) in rev-vdW-DF2, 0.33 (37%) in r²SCAN+rVV10, 0.18 (21%) in optB88-vdW and 0.27 (30%) in RPBE. These are too few for a pass."], "members": [{"member": "none", "rev-vdW-DF2": -2.82, "r²SCAN+rVV10": -3.44, "optB88-vdW": -2.65, "RPBE": 0.55}, {"member": "(Cp)*, 2 in the cell, or 1.1 a nm² (Cp is cyclopentadienyl, C5H5)", "note": "Its own record lists doubts.", "rev-vdW-DF2": -1.92, "r²SCAN+rVV10": -2.61, "optB88-vdW": -1.68, "RPBE": 2.34}, {"member": "CO*, 13 in the cell, or 7.3 a nm²", "note": "Its own record lists doubts.", "rev-vdW-DF2": -1.56, "r²SCAN+rVV10": -2.21, "optB88-vdW": -1.44, "RPBE": 2.86}, {"member": "NH*, 14 in the cell, or 7.9 a nm²", "note": "Its own record lists doubts.", "rev-vdW-DF2": 0.34, "r²SCAN+rVV10": 0.02, "optB88-vdW": 0.22, "RPBE": 2.39}, {"member": "O*, 14 in the cell, or 7.9 a nm²", "note": "Its own record lists doubts. ", "rev-vdW-DF2": -0.14, "r²SCAN+rVV10": -0.75, "optB88-vdW": -0.16, "RPBE": 3.16}, {"member": "H*, 20 in the cell, or 11.2 a nm²", "note": "Its own record lists doubts.", "rev-vdW-DF2": -1.37, "r²SCAN+rVV10": -2.06, "optB88-vdW": -1.08, "RPBE": 2.38}], "agreement": {"margin": 0.05, "all methods but RPBE": {"on_each_member's_sign": {"agree": 5, "disagree": 0, "too_close_to_tell": 1}, "on_each_pair's_order": {"agree": 15, "disagree": 0}}, "all methods": {"on_each_member's_sign": {"agree": 0, "disagree": 5, "too_close_to_tell": 1}, "on_each_pair's_order": {"agree": 9, "disagree": 3, "too_close_to_tell": 3}}, "r²SCAN+rVV10 against rev-vdW-DF2": {"on_each_member's_sign": {"agree": 5, "disagree": 0, "too_close_to_tell": 1}, "on_each_pair's_order": {"agree": 15, "disagree": 0}, "mean_difference": -0.597, "mean_absolute_difference_as_percent_of_the_mean_size": 43.9, "mean_absolute_difference_in_changes_between_members_as_percent_of_their_mean_size": 9.9}, "optB88-vdW against rev-vdW-DF2": {"on_each_member's_sign": {"agree": 6, "disagree": 0}, "on_each_pair's_order": {"agree": 15, "disagree": 0}, "mean_difference": 0.113, "mean_absolute_difference_as_percent_of_the_mean_size": 11.8, "mean_absolute_difference_in_changes_between_members_as_percent_of_their_mean_size": 13.5}, "RPBE against rev-vdW-DF2": {"on_each_member's_sign": {"agree": 1, "disagree": 5}, "on_each_pair's_order": {"agree": 9, "disagree": 3, "too_close_to_tell": 3}, "mean_difference": 3.52, "mean_absolute_difference_as_percent_of_the_mean_size": 259.5, "mean_absolute_difference_in_changes_between_members_as_percent_of_their_mean_size": 70.8}}}]}